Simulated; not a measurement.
{"formula": "Ba3Pt2Ga9", "space_group": "Immm", "property": "Bader charges", "method": {"name": "r²SCAN, with Bader's analysis of the density", "program": "our DFT code", "known_error": "In our tests on over 100 crystals, our DFT code's and VASP's mean charges of an element differed by 0.01 e in the median, and by about 0.3 e at most, in perchlorates, where our DFT code's match a calculation with all the electrons."}, "notes": ["Sites are numbered by element in the order of the structure's list, and are given only where an element's atoms differ by 0.05 e or more.", "A Bader charge is not an oxidation state: in a salt it's usually smaller, and in an alloy it also counts how the atoms share the space.", "Our own script averages the atoms' charges, and gives any maximum of the density on a bond between two like atoms of a non-metal or metalloid to those atoms.", "Electrons between the atoms, as in an electride, count as an atom's unless the density has a maximum there.", "The values leave out spin–orbit coupling."], "values": {"mean_charges_e": {"Ba": 1.19, "Pt": -1.25, "Ga": -0.12}, "charges_of_unlike_sites_e": {"Ba1": 1.26, "Ba2": 1.16, "Ga1": -0.25, "Ga2": 0.03, "Ga3": -0.24}, "mean_basin_volumes_Å3": {"Ba": 27.1, "Pt": 25.9, "Ga": 20.7}}, "structure": {"cell": {"a": 4.369, "b": 11.581, "c": 12.64}, "sites": [["Ba", "2a", 0, 0, 0], ["Ba", "4i", 0, 0, 0.3018], ["Pt", "4h", 0, 0.2253, 0.5], ["Ga", "2d", 0.5, 0, 0.5], ["Ga", "8l", 0, 0.2955, 0.112], ["Ga", "8l", 0, 0.3239, 0.3218]], "relaxed_in": "r²SCAN", "starting_structure": "a calculated one from the Alexandria database"}, "ground_state": {"method": "r²SCAN", "program": "our DFT code", "energy_above_hull_meV_per_atom": 92, "magnetic_order": "none"}, "run_times": {"this_property": ["Our DFT code, r²SCAN single point with Bader charges (14 atoms, 288 k-points): 42 s on 16 vCPUs (Intel Xeon)."]}}